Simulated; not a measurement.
{"series": "Binding of S₂O₃²⁻, to give M(I) with 2 × thiosulfate, at a net charge of −3", "what_changes": "the element M", "about": "These values are gathered from the members' own records, and the series may have further members that aren't given here. A pair of members is compared in the methods that have both. The methods disagree on it if two put it in opposite orders, each by more than any stated margin, and it's otherwise too close to tell if one is within that margin. Signs are counted likewise. A percentage is null where the mean size is within the margin. Agreement between methods doesn't show that they're right.", "quantities": [{"quantity": "log₁₀ K of binding, with 12 outer waters", "methods_and_checks": ["Single points in def2-TZVPD and SMD water, with any CCSD(T) in a local approximation (DLPNO) and near its basis limit, on B3LYP-D4's structures and vibrations of the lowest forms that a learned potential proposed, at 25 °C. Any CCSD(T) has ωB97M-V's outer waters. All methods share their arrangements, which scatter by about 6 kJ/mol a solute, so small differences between members may be chance. Against 553 binding constants that were measured, or follow from measured constants, ωB97M-V's values with 12 outer waters were 2.5 powers of ten off on average (50% of their mean size), with a mean error of +1.8. The other methods' average misses were: PBE0-D3(BJ) 3.3, r²SCAN-D4 2.9, CCSD(T) 2.5 (on 131). Between like-charged cases that differ only in the ion or the ligand, the 2741 changes were off by 67% of their measured mean size, and 92% of the 1754 of a power of ten or more had the right sign. Within one oxidation state, the 2708 changes were off by 67% of their measured mean size, and 92% of the 1736 of a power of ten or more had the right sign. The check of ωB97M-V, whose marks were 2 powers of ten, 50% and 85%, was missed."], "members": [{"member": "Ag", "note": "[Ag(S₂O₃)(H₂O)]⁻ + S₂O₃²⁻ ⇌ [Ag(S₂O₃)₂]³⁻ + H₂O.", "ωB97M-V": 9.7, "PBE0-D3(BJ)": 10.6, "r²SCAN-D4": 10.3}, {"member": "Au", "note": "[Au(S₂O₃)(H₂O)]⁻ + S₂O₃²⁻ ⇌ [Au(S₂O₃)₂]³⁻ + H₂O.", "ωB97M-V": 10.6, "PBE0-D3(BJ)": 11.4, "r²SCAN-D4": 9.9}], "agreement": {"margin": 0.5, "all methods": {"on_each_member's_sign": {"agree": 2, "disagree": 0}, "on_each_pair's_order": {"agree": 0, "disagree": 0, "too_close_to_tell": 1}}, "PBE0-D3(BJ) against ωB97M-V": {"on_each_member's_sign": {"agree": 2, "disagree": 0}, "on_each_pair's_order": {"agree": 1, "disagree": 0}, "mean_difference": 0.85, "mean_absolute_difference_as_percent_of_the_mean_size": 8.4, "mean_absolute_difference_in_changes_between_members_as_percent_of_their_mean_size": 11.1}, "r²SCAN-D4 against ωB97M-V": {"on_each_member's_sign": {"agree": 2, "disagree": 0}, "on_each_pair's_order": {"agree": 0, "disagree": 0, "too_close_to_tell": 1}, "mean_difference": -0.05, "mean_absolute_difference_as_percent_of_the_mean_size": 6.4, "mean_absolute_difference_in_changes_between_members_as_percent_of_their_mean_size": 144.4}}}, {"quantity": "log₁₀ K of binding, with no outer waters", "methods_and_checks": ["Single points in def2-TZVPD and SMD water, with any CCSD(T) in a local approximation (DLPNO) and near its basis limit, on B3LYP-D4's structures and vibrations of the lowest forms that a learned potential proposed, at 25 °C. Each species' form was chosen by ωB97M-V, allowing for outer waters, and so needn't be its lowest without them, or in another method. Against 553 binding constants that were measured, or follow from measured constants, ωB97M-V's values with no outer waters were 9.3 powers of ten off on average (185% of their mean size), with a mean error of +9.3. The other methods' average misses were: PBE0-D3(BJ) 10.0, r²SCAN-D4 10.1, LC-ωPBE-D3(BJ) 10.4, CCSD(T) 9.1 (on 188). Between like-charged cases that differ only in the ion or the ligand, the 2741 changes were off by 121% of their measured mean size, and 93% of the 1754 of a power of ten or more had the right sign. Within one oxidation state, the 2708 changes were off by 120% of their measured mean size, and 93% of the 1736 of a power of ten or more had the right sign. The check of ωB97M-V, whose marks were 2 powers of ten, 50% and 85%, was missed."], "members": [{"member": "Ag", "note": "[Ag(S₂O₃)(H₂O)]⁻ + S₂O₃²⁻ ⇌ [Ag(S₂O₃)₂]³⁻ + H₂O.", "ωB97M-V": 10.8, "PBE0-D3(BJ)": 12.5, "r²SCAN-D4": 13.1, "LC-ωPBE-D3(BJ)": 12.2}, {"member": "Au", "note": "[Au(S₂O₃)(H₂O)]⁻ + S₂O₃²⁻ ⇌ [Au(S₂O₃)₂]³⁻ + H₂O.", "ωB97M-V": 16.9, "PBE0-D3(BJ)": 19.0, "r²SCAN-D4": 19.1, "LC-ωPBE-D3(BJ)": 18.5}], "agreement": {"margin": 0.5, "all methods": {"on_each_member's_sign": {"agree": 2, "disagree": 0}, "on_each_pair's_order": {"agree": 1, "disagree": 0}}, "PBE0-D3(BJ) against ωB97M-V": {"on_each_member's_sign": {"agree": 2, "disagree": 0}, "on_each_pair's_order": {"agree": 1, "disagree": 0}, "mean_difference": 1.9, "mean_absolute_difference_as_percent_of_the_mean_size": 13.7, "mean_absolute_difference_in_changes_between_members_as_percent_of_their_mean_size": 6.6}, "r²SCAN-D4 against ωB97M-V": {"on_each_member's_sign": {"agree": 2, "disagree": 0}, "on_each_pair's_order": {"agree": 1, "disagree": 0}, "mean_difference": 2.25, "mean_absolute_difference_as_percent_of_the_mean_size": 16.2, "mean_absolute_difference_in_changes_between_members_as_percent_of_their_mean_size": 1.6}, "LC-ωPBE-D3(BJ) against ωB97M-V": {"on_each_member's_sign": {"agree": 2, "disagree": 0}, "on_each_pair's_order": {"agree": 1, "disagree": 0}, "mean_difference": 1.5, "mean_absolute_difference_as_percent_of_the_mean_size": 10.8, "mean_absolute_difference_in_changes_between_members_as_percent_of_their_mean_size": 3.3}}}, {"quantity": "the product's shortest bond from the centre to that ligand, in Å", "methods_and_checks": ["B3LYP-D4 in C-PCM water, with no outer waters. Each species' form was chosen by ωB97M-V, allowing for outer waters, and so needn't be its lowest without them, or in another method."], "members": [{"member": "Ag", "note": "In [Ag(S₂O₃)₂]³⁻.", "B3LYP-D4": 2.391}, {"member": "Au", "note": "In [Au(S₂O₃)₂]³⁻.", "B3LYP-D4": 2.33}]}]}